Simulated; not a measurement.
{"formula": "Li2YPaSe4", "space_group": "P2/m", "property": "magnetic ground state among collinear orders", "method": {"name": "r²SCAN", "program": "dft", "known_error": "On compounds of Ce, Yb and the actinides in our tests, it told rightly whether a magnet has a net moment or is an antiferromagnet in 29 of 41, and gave moments to 30 of 43 that have no magnetic order. Its competing phases and elements may have used any of our builds. Put on one zero, their energies agreed within 0.13 meV per atom in nine of ten, but about one magnetic run in fifty ended in another state."}, "notes": ["The moments are spins alone, and a site's is that within a sphere whose radius is about 0.4 of its atom's shortest bond.", "The values with spin–orbit coupling rest on a further run, with no atom moved and the spins started along c. All the others leave it out.", "Few compounds of Pa have been made, so a missing competing phase is likelier than usual.", "A partly filled 5f shell has several states in r²SCAN, and a calculation can end in one that is up to 0.1 eV per atom above the lowest, with another gap and another ranking of the magnetic orders.", "The moments on protactinium are the spins alone, without the orbital moment, which opposes the spin and is usually as large or larger. The real moments on protactinium, and their order, may be quite different, or they may vanish.", "r²SCAN puts the filled 5f levels of protactinium too high and the empty ones too low, which can close a gap.", "r²SCAN can give a metal moments that are too large, or that the real one lacks, and can choose the wrong order."], "caution": "Some of these results are doubtful; see the notes after them.", "structure": {"cell": {"a": 6.987, "b": 4.011, "c": 7.108, "beta": 109.69}, "sites": [["Li", "1a", 0, 0, 0], ["Li", "1f", 0, 0.5, 0.5], ["Y", "1e", 0.5, 0.5, 0], ["Pa", "1g", 0.5, 0, 0.5], ["Se", "2m", 0.245, 0, 0.7494], ["Se", "2n", 0.2399, 0.5, 0.2394]], "relaxed_in": "r²SCAN", "starting_structure": "a calculated one from the Alexandria database"}, "values": {"magnetic_order": "antiferromagnetic", "kind_of_order_is_decided_in_this_method": true, "net_moment_μB_per_formula_unit": 0.0, "site_moments_μB": {"Y": [0.07, -0.07, 0.0], "Pa": [1.29, -1.29]}, "with_spin_orbit": {"sizes_of_spin_moments_μB": {"Pa": 1.17}}, "without_it_on_the_same_k_points": {"sizes_of_spin_moments_μB": {"Pa": 1.29}}, "list_of_orders": [{"order": "the ground state's order (spins opposed in none of the Pa–Pa pairs at 4.01 Å, half at 6.98 Å and half at 7.11 Å)", "energy_meV_per_magnetic_atom": -17.6}, {"order": "spins opposed in none of the Pa–Pa pairs at 4.01 Å, all at 6.98 Å and half at 7.11 Å", "energy_meV_per_magnetic_atom": -14.7}, {"order": "spins opposed in none of the Pa–Pa pairs at 4.01 Å, all at 6.98 Å and none at 7.11 Å", "energy_meV_per_magnetic_atom": -12.0}, {"order": "spins opposed in none of the Pa–Pa pairs at 4.01 Å, none at 6.98 Å and all at 7.11 Å", "energy_meV_per_magnetic_atom": -8.4}, {"order": "parallel spins", "energy_meV_per_magnetic_atom": 0}, {"order": "spins opposed in all of the Pa–Pa pairs at 4.01 Å, all at 6.98 Å and none at 7.11 Å", "energy_meV_per_magnetic_atom": 106}]}, "ground_state": {"method": "r²SCAN", "program": "dft", "energy_above_hull_meV_per_atom": 38}, "notes_on_the_results": {"notes": ["By their coarse meshes of k-points, the list's energies can be several meV off.", "Spins are parallel out to 4.01 Å, and opposed in half of the Pa–Pa pairs at 6.99 Å and in half at 7.11 Å. The spins form (101) layers 4.1 Å apart, two up and two down.", "This is the lowest state found from 12 collinear starts. The list's distances and energies, per Pa, are from rougher runs with fewer k-points, on the structure relaxed from parallel spins. With the two compared states relaxed and with the full k-points, this state lies 19.7 meV per Pa below parallel spins. The list leaves out further states, from −7.5 up.", "In its magnetic order, a distortion shifts atoms by up to 0.02 Å, which is averaged out in the structure that is given."]}}